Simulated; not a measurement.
{"molecule": "FeI2", "what": "How iron diiodide ionises, takes up an electron and breaks into ions, in the gas", "formula": "FeI2", "about": "Each species is calculated as one molecule in vacuum, in its lowest form found. Molecules are chosen to fill series, and some have never been made.", "series": ["The ions of MI2, in the gas", "The ions of FeX2, in the gas", "The ions of FeIₙ, in the gas", "The ions of FeI2(CO)ₙ, in the gas", "Ions by the loss of I from MI2, in the gas", "Ions by the loss of X from FeX2, in the gas", "Ions by the loss of I from FeIₙ, in the gas", "Ions by the loss of I from FeI2(CO)ₙ, in the gas"], "method": {"program": "PySCF 2.15.1, with density fitting. Our own code converges most of its orbitals, by direct minimisation, moves the atoms, and does some of its sums in a faster order.", "structures": "Relaxed in ωB97X-D3(BJ) and def2-TZVP (def2-SVP on C and H past 12 atoms), with core potentials beyond Kr, and with diffuse s and p functions for an anion. Differences of its forces gave the harmonic vibrations. Hirshfeld's charges and spins rest on spherical, spin-restricted Hartree–Fock atoms in their ground configurations, with fractional fillings.", "search": "A neutral's shapes, conformers and spins were searched with the learned potential OrbMol-v2, and then with DFT. Each ion was relaxed in its likely spins, first in def2-SVP, from the neutral's structure, from forms that the potential proposed and, with up to 8 atoms, from stretched and bent ones. It's the lowest form that any start reached, even if its bonds changed. Other isomers weren't searched for, and may lie lower.", "energies": "Differences of single points on those structures, with all electrons and scalar relativity (X2C), in x2c-TZVPPall with diffuse s, p and d functions (on H, x2c-TZVPall with a diffuse s). Each electronic state is the lowest found in ωB97X-D3(BJ), and the other methods start from it. Open shells are unrestricted, and so is a singlet where that was found to lower it. The main method is ωB97M-V, whose VV10 term is added after convergence, and B2GP-PLYP is a double hybrid. Each species has the spin that is lowest in ωB97M-V, unless all three other functionals put another lower. PBE0, and r²SCAN more so, tend to spread a hole or an extra electron too widely, which makes such ions too stable. An anion counts only if it holds its electron, in ωB97M-V and at its own structure, since the energy of one that doesn't depends on the basis.", "CCSD(T)": "On BHandHLYP's determinant of the same state, in x2c-QZVPPall with diffuse s to f functions (on H, x2c-TZVPPall with diffuse s and p). The empty orbitals are cut to the natural ones with fillings over about 10⁻⁴, and MP2 adds the rest. The valence is correlated, with the outer core of groups 1 to 12 and the filled d shell of groups 13 and 14. It isn't extrapolated to a complete basis.", "shared_terms": "Every method's value includes the same spin–orbit shift, from two-component X2C with Boettger's screening, in a split-valence basis, with 30% exact and 70% non-collinear Slater exchange, whose spin part is scaled where a transition metal's spin would otherwise change. In tests that scaling itself lowered a state by up to 0.14 eV (2% of an ionisation energy), and which states had it isn't recorded. The shift can also miss much of a degenerate level's lowering, which matters most in small radicals of heavy metals. Adiabatic values and thresholds are for 0 K, with the same unscaled zero-point energies. Vertical ones have none. An affinity is positive where the anion lies below the neutral.", "neutrals_whose_search_was_refined_in_PBE0-D3(BJ)_in_dft": ["FeI2", "FeI"]}, "checks_against_measurements": ["On 24 measured vertical ionisation energies of transition metals' compounds (d⁰ and d¹⁰ halides and oxides, metallocenes and two carbonyls), ωB97M-V is off by a mean of 0.22 eV (2.3%), which passes the limit of 5% that was set beforehand, as do its trends. It had no case like this one, so this counts as unchecked.", "On 23 measured adiabatic ionisation energies of transition metals' compounds (small oxides, carbonyls, Cp compounds and three monofluorides), ωB97M-V is off by a mean of 0.22 eV (2.9%), which passes the limit of 5% that was set beforehand, as do its trends. It had no case like this one, so this counts as unchecked.", "On 36 measured adiabatic electron affinities of transition metals' compounds (mostly oxides and carbonyls, with only two halides), ωB97M-V is off by a mean of 0.20 eV (9.8%), which passes the limit of 12% that was set beforehand, as do its trends. It had no case like this one, so this counts as unchecked.", "On 14 measured vertical detachment energies (two thirds of them of metal halides' closed-shell anions), ωB97M-V is off by a mean of 0.13 eV (2.7%), but that is too few to judge. It gave no value for 1 more. Its mean signed error is -2.0%, and its largest is 0.22 eV. Its differences between related molecules are 17% off, and 5 of the 5 that are clearly not zero have the right sign. The other methods' mean errors are PBE0-D3(BJ) 11.1% on 14, r²SCAN-D4 15.0% on 14, B2GP-PLYP-D3(BJ) 5.4% on 14, CCSD(T) 1.2% on 14.", "On 16 measured thresholds of dissociative ionisation (of halomethanes, three hydrides and three carbonyls), ωB97M-V is off by a mean of 0.25 eV (2.1%), which passes the limit of 3% that was set beforehand, as do its trends. It had no case like this one, so this counts as unchecked.", "Vertical affinities and the other thresholds have no check of their own."], "check_of_the_search": "120 of these molecules, of up to 25 atoms, were drawn at random and calculated again from other starts, with twice the search. Of 63 main-group ones, 59 kept their ionisation energies and adiabatic affinity within 0.05 eV (about 0.5% of an ionisation energy), and in 1 a value changed by over 0.2 eV or only one search found the ion. Of 57 with a transition metal, 54 kept their ionisation energies and adiabatic affinity within 0.05 eV (about 0.5% of an ionisation energy), and in none a value changed by over 0.2 eV or only one search found the ion.", "check_in_a_second_code": "Psi4 1.11 repeated ωB97M-V's single points for 56 small molecules drawn at random, from its own first guess and with no search for the electronic state. Of 99 adiabatic ionisation energies and affinities, 88 agree within 0.02 eV (about 0.2% of an ionisation energy, or 1% of an affinity), and 9 differ by over 0.1 eV. In 8 of those Psi4's total energies are the higher, as they would be if it stopped in a higher state. The median difference is 0.3 meV. ", "doubts": ["ωB97X-D3(BJ)'s bonds from iodine to heavy atoms are often 1 to 2% shorter than PBE0-D3(BJ)'s, and probably too short and stiff. We estimate that this lowers every method's vertical affinity and detachment energy by about 0.05 eV for each iodine, and by up to 0.3 eV (10 to 17%) in SnI4.", "Some of these results are doubtful; see the notes after them."], "ionisation": {"vertical_ionisation_energy": {"eV": {"ωB97M-V": 9.6, "PBE0-D3(BJ)": 9.09, "r²SCAN-D4": 8.64, "B2GP-PLYP-D3(BJ)": 9.19, "CCSD(T)": 9.16}, "agreement": "They agree on its sign, and span 0.96 eV (10% of ωB97M-V's).", "of_which_eV": {"spin–orbit": -0.11}}, "adiabatic_ionisation_energy": {"eV": {"ωB97M-V": 9.54, "PBE0-D3(BJ)": 9.12, "r²SCAN-D4": 8.63, "B2GP-PLYP-D3(BJ)": 9.16, "CCSD(T)": 9.14}, "agreement": "They agree on its sign, and span 0.91 eV (10% of ωB97M-V's).", "of_which_eV": {"zero-point": 0.0, "spin–orbit": -0.08}}, "the_ion's_relaxation_from_the_neutral's_structure_in_ωB97M-V_eV": -0.1, "the_orbital_that_is_emptied_in_ωB97M-V": {"percent_on": {"Fe 3d": 100}, "rms_radius_Å": 0.8, "without_that_electron_it_is_a": "sextet"}}, "attachment": {"vertical_electron_affinity": {"eV": {"ωB97M-V": 2.48, "PBE0-D3(BJ)": 2.21, "r²SCAN-D4": 2.33, "B2GP-PLYP-D3(BJ)": 2.44, "CCSD(T)": 2.26}, "agreement": "They agree on its sign, and span 0.27 eV (11% of ωB97M-V's).", "of_which_eV": {"spin–orbit": -0.01}}, "adiabatic_electron_affinity": {"eV": {"ωB97M-V": 2.51, "PBE0-D3(BJ)": 2.24, "r²SCAN-D4": 2.35, "B2GP-PLYP-D3(BJ)": 2.46, "CCSD(T)": 2.28}, "agreement": "They agree on its sign, and span 0.27 eV (11% of ωB97M-V's).", "of_which_eV": {"zero-point": 0.0, "spin–orbit": -0.01}}, "anion's_vertical_detachment_energy": {"eV": {"ωB97M-V": 2.52, "PBE0-D3(BJ)": 2.25, "r²SCAN-D4": 2.37, "B2GP-PLYP-D3(BJ)": 2.45, "CCSD(T)": 2.28}, "agreement": "They agree on its sign, and span 0.27 eV (11% of ωB97M-V's).", "of_which_eV": {"spin–orbit": -0.02}}, "the_ion's_relaxation_from_the_neutral's_structure_in_ωB97M-V_eV": -0.03, "the_extra_electron's_orbital_in_the_relaxed_anion_in_ωB97M-V": {"percent_on": {"Fe 3d": 71, "Fe 4s": 27}, "rms_radius_Å": 1.3, "without_that_electron_it_is_a": "quintet"}}, "breaking": {"a_threshold_is": "The least energy that an electron has to bring, for two parts at rest in their lowest forms. An ion can appear later than that, since no barrier or rate of breaking is calculated, and attachment happens only at the molecule's resonances, which aren't calculated either. A negative threshold means that the step gives out energy. To break a bond into neutrals or an ion pair, an electron usually has to excite the molecule first, which can take several eV more than the energy given. Only the breaks that are listed were calculated, and another, such as one within a ligand or the loss of H2 or HX, may need less.", "breaks": [{"parts": [{"species": "FeI", "name": "iron monoiodide", "spins": {"FeI": "sextet", "FeI⁺": "quintet", "FeI⁻": "quintet"}, "in_ωB97M-V_eV": {"adiabatic ionisation energy": 7.52, "adiabatic electron affinity": 1.91}}, {"species": "I", "name": "iodine atom", "spins": {"I": "doublet", "I⁺": "triplet", "I⁻": "singlet"}, "in_ωB97M-V_eV": {"adiabatic ionisation energy": 10.32, "adiabatic electron affinity": 2.92}}], "thresholds": [{"bond dissociation energy at 0 K": "FeI2 → FeI + I", "eV": {"ωB97M-V": 3.42, "PBE0-D3(BJ)": 3.39, "r²SCAN-D4": 3.44, "B2GP-PLYP-D3(BJ)": 3.35, "CCSD(T)": 3.35}, "agreement": "They agree on its sign, and span 0.09 eV (3% of ωB97M-V's).", "of_which_eV": {"zero-point": -0.02, "spin–orbit": -0.29}}, {"dissociative ionisation": "e⁻ + FeI2 → FeI⁺ + I + 2 e⁻", "eV": {"ωB97M-V": 10.94, "PBE0-D3(BJ)": 10.99, "r²SCAN-D4": 11.02, "B2GP-PLYP-D3(BJ)": 11.01, "CCSD(T)": 11.03}, "agreement": "They agree on its sign, and span 0.09 eV (1% of ωB97M-V's).", "of_which_eV": {"zero-point": -0.02, "spin–orbit": -0.32}, "dissociation_energy_of_FeI2⁺_into_these_in_ωB97M-V_eV": 1.39}, {"dissociative ionisation": "e⁻ + FeI2 → FeI + I⁺ + 2 e⁻", "eV": {"ωB97M-V": 13.75, "PBE0-D3(BJ)": 13.75, "r²SCAN-D4": 13.82, "B2GP-PLYP-D3(BJ)": 13.62, "CCSD(T)": 13.6}, "agreement": "They agree on its sign, and span 0.22 eV (2% of ωB97M-V's).", "of_which_eV": {"zero-point": -0.02, "spin–orbit": -0.5}, "dissociation_energy_of_FeI2⁺_into_these_in_ωB97M-V_eV": 4.2}, {"dissociative attachment": "e⁻ + FeI2 → FeI⁻ + I", "eV": {"ωB97M-V": 1.51, "PBE0-D3(BJ)": 1.72, "r²SCAN-D4": 1.62, "B2GP-PLYP-D3(BJ)": 1.74, "CCSD(T)": 1.57}, "agreement": "They agree on its sign, and span 0.23 eV (15% of ωB97M-V's).", "of_which_eV": {"zero-point": -0.03, "spin–orbit": -0.28}, "dissociation_energy_of_FeI2⁻_into_these_in_ωB97M-V_eV": 4.02}, {"dissociative attachment": "e⁻ + FeI2 → FeI + I⁻", "eV": {"ωB97M-V": 0.5, "PBE0-D3(BJ)": 0.42, "r²SCAN-D4": 0.44, "B2GP-PLYP-D3(BJ)": 0.44, "CCSD(T)": 0.41}, "agreement": "They agree on its sign, and span 0.09 eV (18% of ωB97M-V's).", "of_which_eV": {"zero-point": -0.02, "spin–orbit": 0.02}, "dissociation_energy_of_FeI2⁻_into_these_in_ωB97M-V_eV": 3.01}, {"ion pair": "e⁻ + FeI2 → FeI⁺ + I⁻ + e⁻", "eV": {"ωB97M-V": 8.01, "PBE0-D3(BJ)": 8.03, "r²SCAN-D4": 8.01, "B2GP-PLYP-D3(BJ)": 8.1, "CCSD(T)": 8.09}, "agreement": "They agree on its sign, and span 0.09 eV (1% of ωB97M-V's).", "of_which_eV": {"zero-point": -0.02, "spin–orbit": -0.01}}]}], "notes": ["In ωB97M-V the lowest dissociative ionisation here is e⁻ + FeI2 → FeI⁺ + I + 2 e⁻, at 10.94 eV. It's the lowest in the other methods too.", "In ωB97M-V the lowest dissociative attachment here is e⁻ + FeI2 → FeI + I⁻, at 0.50 eV. It's the lowest in the other methods too."]}, "structures": [{"species": "FeI2", "spin": "quintet", "⟨S²⟩_in_ωB97M-V": 6.01, "in_ωB97X-D3(BJ)": {"parts": [{"part": "Fe", "count": 1, "Hirshfeld_charge_e": 0.39, "Hirshfeld_spin": 3.72}, {"part": "I", "count": 2, "distances_Å": {"Fe–I": 2.463}, "Hirshfeld_charge_e": -0.19, "Hirshfeld_spin": 0.14}], "angles_degrees": {"I–Fe–I": [180]}, "zero_point_energy_eV": 0.039, "harmonic_wavenumbers_cm⁻¹": "53 55 160 365", "atoms_Å": "Fe 0.000 0.000 0.000; I 1.694 -0.986 1.491; I -1.694 0.985 -1.491"}}, {"species": "FeI2⁺", "spin": "sextet", "⟨S²⟩_in_ωB97M-V": 8.78, "spins_relaxed": ["doublet", "quartet", "sextet"], "electronic_energies_of_other_low_spins_over_this_one_eV": {"quartet": {"ωB97M-V": 0.06, "PBE0-D3(BJ)": 0.34, "r²SCAN-D4": 0.75, "B2GP-PLYP-D3(BJ)": 0.44, "note": "This is a mixture of spins (⟨S²⟩ is 4.51 in ωB97M-V), so the pure quartet's gap may differ much."}}, "starts_relaxed": {"by the learned potential": 36, "by DFT": 13}, "in_ωB97X-D3(BJ)": {"parts": [{"part": "Fe", "count": 1, "Hirshfeld_charge_e": 0.58, "Hirshfeld_spin": 3.88}, {"part": "I", "count": 2, "distances_Å": {"Fe–I": 2.368}, "Hirshfeld_charge_e": 0.21, "Hirshfeld_spin": 0.56}], "angles_degrees": {"I–Fe–I": [137]}, "zero_point_energy_eV": 0.042, "harmonic_wavenumbers_cm⁻¹": "40 235 401", "atoms_Å": "Fe 0.000 0.000 0.000; I 0.918 -1.366 1.703; I -2.136 0.418 -0.933"}}, {"species": "FeI2⁻", "spin": "quartet", "⟨S²⟩_in_ωB97M-V": 3.8, "spins_relaxed": ["doublet", "quartet", "sextet"], "starts_relaxed": {"by the learned potential": 48, "by DFT": 10}, "in_ωB97X-D3(BJ)": {"parts": [{"part": "Fe", "count": 1, "Hirshfeld_charge_e": -0.13, "Hirshfeld_spin": 2.89}, {"part": "I", "count": 2, "distances_Å": {"Fe–I": 2.512}, "Hirshfeld_charge_e": -0.44, "Hirshfeld_spin": 0.06}], "angles_degrees": {"I–Fe–I": [179]}, "zero_point_energy_eV": 0.035, "harmonic_wavenumbers_cm⁻¹": "65 66 133 297", "atoms_Å": "Fe 0.000 0.000 0.000; I 2.147 1.025 -0.805; I -2.149 -1.005 0.824"}}], "notes_on_the_results": {"doubts": ["ωB97M-V is 0.44 eV from CCSD(T) for the vertical ionisation energy (and over 0.35 eV for the adiabatic ionisation energy), so the main value is unsure.", "The spin–orbit shift, which is only rough for a transition metal's ions, is 0.50 eV for e⁻ + FeI2 → FeI + I⁺ + 2 e⁻ (and over 0.3 eV for 1 more threshold).", "The quartet of FeI2⁺ lies too close to its sextet to be sure of its spin.", "The methods disagree on the spin of FeI: the quartet is lower in ωB97M-V, by up to 0.26 eV. The relaxed FeI is taken as the sextet in every method."]}, "run_times": ["ωB97X-D3(BJ) relaxations of a neutral species, with its vibrations, and its single points in four functionals and with spin–orbit coupling, and its ions at that structure, its Hartree–Fock orbitals and its dipole in small fields, in PySCF, 3 runs (1 to 3 atoms): 43 to 1,008 s each on 4 vCPUs (AMD EPYC).", "CCSD(T) in a quadruple-zeta basis, in PySCF, 9 runs (2 to 3 atoms): 96 to 660 s each on 8 vCPUs (AMD EPYC, Intel Xeon).", "search over the ions' shapes, conformers and spins, with the learned potential OrbMol-v2 (3 atoms): 30 s on 4 vCPUs (AMD EPYC).", "ωB97X-D3(BJ) relaxations of a cation, with its vibrations, and its single points in four functionals and with spin–orbit coupling, in PySCF, 3 runs (1 to 3 atoms): 61 to 990 s each on 4 vCPUs (AMD EPYC).", "ωB97X-D3(BJ) relaxations of an anion, with its vibrations, and its single points in four functionals and with spin–orbit coupling, in PySCF, 3 runs (1 to 3 atoms): 39 to 826 s each on 4 vCPUs (AMD EPYC).", "CCSD(T) in a quadruple-zeta basis, in PySCF, 3 runs (1 atoms): 11 to 45 s each on 4 vCPUs (AMD EPYC)."]}